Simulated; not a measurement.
{"formula": "WO3", "space_group": "Cmcm", "property": "electronic permittivity and Born charges", "method": {"name": "HSE06 perturbation theory, with the ions held, on the structure from r²SCAN", "program": "dft", "known_error": "In our tests of HSE06 on 19 crystals without moments, the electronic permittivity was typically 2% from the measured one, and at worst 35% too low."}, "notes": ["The indices and the reflectance, at normal incidence, hold well below the gap and above the vibrations, and the polarisability is by Clausius and Mossotti's relation. A single permittivity is a mean over directions, and the single index and the reflectance follow from the mean electronic permittivity. The principal indices are listed lowest first, and the birefringence is their spread.", "Tensors have x along a and y in the plane of a and b, and a Born tensor is that of the atom at its site's listed position, with a row for each direction of the field. An element's sites are numbered in the structure's order.", "The structure's stability wasn't tested in HSE06.", "The values leave out spin–orbit coupling.", "The remaining notes are on the crystal's structure and ground state.", "The gap in r²SCAN is typically 20 to 30% too narrow, by our tests.", "With spin–orbit coupling a gap in r²SCAN is usually too narrow, so it needn't be nearer the real one than the gap without."], "structure": {"cell": {"a": 5.469, "b": 5.505, "c": 7.431}, "sites": [["W", "4c", 0, 0.0637, 0.25], ["O", "4a", 0, 0, 0], ["O", "8g", 0.2526, 0.7699, 0.25]], "relaxed_in": "r²SCAN", "starting_structure": "a calculated one from the Materials Project"}, "values": {"electronic_permittivity": 4.69, "refractive_index": 2.17, "principal_refractive_indices": [2.036, 2.147, 2.305], "birefringence": 0.269, "reflectance_below_the_gap": 0.136, "electronic_polarisability_Å3_per_formula_unit": 7.36, "electronic_permittivity_tensor": [[4.61, 0, 0], [0, 4.15, 0], [0, 0, 5.31]], "born_charges_e": [{"site": "W", "mean": 8.61, "tensor": [[8.44, 0, 0], [0, 7.13, 0], [0, 0, 10.26]]}, {"site": "O1", "mean": -3.34, "tensor": [[-1.06, 0, 0], [0, -1.26, -0.72], [0, -1.43, -7.72]]}, {"site": "O2", "mean": -2.63, "tensor": [[-3.69, 2.44, 0], [2.16, -2.93, 0], [0, 0, -1.27]]}]}, "measured": ["Measured on WO3 (P21/c): electronic permittivity 5 (300 K).", "Measured on WO3 (P21/c): refractive index 2.5 (single crystal, 298 K, mean of principal indices, modified Chaulnes method).", "Measured on WO3 (P21/c): refractive index 2.3.", "Measured on WO3 (P21/c): size of the birefringence 0.42 (single crystal, 298 K, maximum birefringence, modified Chaulnes method)."], "ground_state": {"method": "r²SCAN", "program": "dft", "energy_above_hull_meV_per_atom": 0, "magnetic_order": "none"}, "run_times": {"this_property": ["HSE06 single point (8 atoms, 48 k-points): 10 s on 16 vCPUs (AMD EPYC).", "HSE06 DFPT permittivity and Born charges with their ground state (8 atoms, 48 k-points, 192-point k-mesh for the field's response in a reduced basis, 560-point k-mesh for the sum of the electric susceptibility, 18-point k-mesh for the exact exchange in that response): 18 min on 32 vCPUs (AMD EPYC).", "Together these used 9.7 vCPU-hours."]}}